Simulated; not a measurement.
{"formula": "Ca3MoO6", "space_group": "R-3", "property": "effective masses", "method": {"name": "r²SCAN without spin–orbit coupling or phonons, as the bare bands' conductivity masses, averaged over each edge's carriers at 300 K", "program": "The DFT code and BoltzTraP2 26.3.1"}, "notes": ["A carrier's mass is the harmonic mean over directions.", "The distance to the next band is the least at one k-point, among the states within 0.1 eV of the edge.", "Coordinates of k are in the reciprocal axes of the conventional cell.", "The remaining notes are on the crystal's structure and ground state.", "The gap in r²SCAN is typically 20 to 30% too narrow, by our tests."], "caution": "Some of these results are doubtful; see the notes after them.", "structure": {"cell": {"a": 9.346, "c": 10.937}, "sites": [["Ca", "18f", 0.0423, 0.27, 0.2047], ["Mo", "3a", 0, 0, 0], ["Mo", "3b", 0, 0, 0.5], ["O", "18f", 0.0264, 0.1775, 0.8961], ["O", "18f", 0.0269, 0.185, 0.4037]], "relaxed_in": "r²SCAN", "starting_structure": "a calculated one from the Alexandria database"}, "values": {"electron_mass_mₑ": 2.5, "electron_masses_by_direction_mₑ": {"in the ab plane": 2.3, "along c": 2.9}, "electron_density_of_states_mass_mₑ": 5.0, "effective_density_of_conduction_states_at_300_K_per_cm3": 2.8e+20, "conduction_bottom_at": "zone-boundary point k = (0.5, 0.5, 0)", "distance_to_the_next_conduction_band_eV": 0.08, "hole_mass_mₑ": 5.3, "hole_masses_by_direction_mₑ": {"in the ab plane": 4.8, "along c": 6.8}, "hole_density_of_states_mass_mₑ": 15, "effective_density_of_valence_states_at_300_K_per_cm3": 1.4e+21, "valence_top_at": "zone-boundary point k = (0.5, 0.5, 0)", "distance_to_the_next_valence_band_eV": 0.01}, "ground_state": {"method": "r²SCAN", "program": "dft", "energy_above_hull_meV_per_atom": 0, "magnetic_order": "none"}, "notes_on_the_results": {"on_the_method": {"known_error": "We have no test on bands as narrow as its holes', whose masses depend strongly on the functional, and whose real carriers often hop as small polarons, while in our tests the electrons' masses of 12 semiconductors were 8% off HSE06's."}}, "run_times": {"this_property": ["r²SCAN single point with band energies, 5 runs (20 atoms, 54 k-points): from 4 s (bands at 35 k-points) to 32 s (bands at 320 k-points) on 16 vCPUs (AMD EPYC), summing to 86 s.", "r²SCAN single point with band energies (20 atoms, 54 k-points, bands at 1 k-point): 5 s on 4 vCPUs (AMD EPYC).", "BoltzTraP2, band interpolation and Boltzmann transport (20 atoms, 12 bands, 528 irreducible k-points): 9 s on 4 vCPUs (AMD EPYC).", "Together these used 24 vCPU-minutes."]}}